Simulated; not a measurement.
{"formula": "Y3Ag4AlS8", "space_group": "C2/m", "property": "orbital make-up of the electronic states", "method": {"name": "r²SCAN+rVV10, with Löwdin's projections of the states", "program": "our DFT code", "known_error": "In our tests on 61 crystals, our DFT code and VASP agreed within 0.05 eV on a centre and 1 point on a share nine times in ten, but another choice of orbitals often changes a share by 10 to 60% of itself, and typically moves a centre by 0.1 eV, or by 0.3 for an early metal's d and 0.7 for a metal's p."}, "notes": ["Our DFT code projects the states on free atoms' orbitals, made orthogonal by Löwdin's method, and our own script averages over energy, so counts and shares are approximate.", "A shell's centre is the mean energy of the middle 80% of its filled states, over all its element's atoms, and its marks are the means around their 10% and 90% points. Its count includes its share of the bonds, so a formally empty shell has one too.", "Energies are from the valence-band top, and states are counted down to −12 eV, or −17 for Y 4d, Al 3p and S 3p. A shell may have gaps between its marks, so its centre is a mean and needn't be a level. Weight in a distant band can pull a mark far out, and the centre too.", "The shares of the highest filled and the lowest empty state are means over any states that are degenerate with them. Those within 0.3 eV can differ, since a flatter band nearby can outweigh that state.", "The d shell of Y is wide enough to take in part of the neighbours' states, so its weight in the filled states can be too high.", "The remaining notes are on the crystal's structure and ground state.", "r²SCAN+rVV10 puts Cu's and Ag's filled d levels too high, so such a compound's gap is typically 0.6 to 1.1 eV too narrow, and can close."], "caution": "Some of these results are doubtful; see the notes after them.", "structure": {"cell": {"a": 13.589, "b": 7.787, "c": 8, "beta": 128.98}, "sites": [["Ag", "2a", 0, 0, 0], ["Ag", "2b", 0, 0.5, 0], ["Ag", "4e", 0.25, 0.25, 0], ["Y", "2c", 0, 0, 0.5], ["Y", "4f", 0.25, 0.25, 0.5], ["Al", "2d", 0, 0.5, 0.5], ["S", "4i", 0.2371, 0, 0.2475], ["S", "4i", 0.2531, 0, 0.7388], ["S", "8j", 0.0051, 0.2806, 0.7173]], "relaxed_in": "r²SCAN+rVV10", "starting_structure": "a calculated one from the Alexandria database"}, "values": {"filled_shells": {"Ag 4d": {"electrons_per_atom": 9.8, "centre_eV": -3.2, "lower_mark_eV": -4.4, "upper_mark_eV": -1.4}, "Y 4d": {"electrons_per_atom": 1.8, "centre_eV": null, "lower_mark_eV": null, "upper_mark_eV": -1.2}, "Al 3p": {"electrons_per_atom": 1.6, "centre_eV": null, "lower_mark_eV": null, "upper_mark_eV": -2.2}, "S 3p": {"electrons_per_atom": 4.8, "centre_eV": -2.96, "lower_mark_eV": -4.9, "upper_mark_eV": -0.8}}, "shares_within_0.3_eV_of_the_valence_band_top_percent": {"S 3p": 66, "Ag 4d": 27, "Y 4d": 3, "the rest": 5}, "shares_within_0.3_eV_of_the_conduction_band_bottom_percent": {"Y 4d": 40, "S 3p": 12, "Ag 4d": 3, "Al 3p": 1, "the rest": 44}, "shares_of_the_highest_filled_state_percent": {"S 3p": 70, "Ag 4d": 26, "the rest": 3}, "shares_of_the_lowest_empty_state_percent": {"Y 4d": 59, "S 3p": 4, "the rest": 37}}, "ground_state": {"method": "r²SCAN+rVV10", "program": "our DFT code", "energy_above_hull_meV_per_atom": 89, "magnetic_order": "none"}, "notes_on_the_results": {"notes": ["Part of Y 4d lies far down, among the s bands, which pull its lower mark down to −12.5 eV, and can pull its centre too, which comes out at −4.21 eV, so neither is given as a value.", "Part of Al 3p lies far down, among the s bands, which pull its lower mark down to −12.9 eV, and can pull its centre too, which comes out at −7.41 eV, so neither is given as a value.", "The rest of the states lies in shells that aren't named, such as most elements' outer s, or in no orbital, as between the atoms. At the conduction-band bottom it is so large that the named shells are a poor description. Most metals' empty p shells aren't projected on, so their neighbours' counts and shares take in part of that weight.", "The remaining notes are on the crystal's structure and ground state.", "The crystal's relaxation moved far from the starting structure."]}, "run_times": {"this_property": ["Our DFT code, r²SCAN+rVV10 single point with density of states (16 atoms, 5×5×5 k-mesh, 10×10×10 k-mesh for the density of states): 51 s on 16 vCPUs (AMD EPYC)."]}}